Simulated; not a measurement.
{"formula": "C4H6AgN3O5", "space_group": "Pnma", "property": "Bader charges", "method": {"name": "r²SCAN+rVV10, with Bader's analysis of the density", "program": "our DFT code", "known_error": "In our tests on over 100 crystals, our DFT code's and VASP's mean charges of an element differed by 0.01 e in the median, and by about 0.3 e at most, in perchlorates, where our DFT code's match a calculation with all the electrons."}, "notes": ["Sites are numbered by element in the order of the structure's list, and are given only where an element's atoms differ by 0.05 e or more.", "A Bader charge is not an oxidation state: in a salt it's usually smaller, and in an alloy it also counts how the atoms share the space.", "Our own script averages the atoms' charges, and gives any maximum of the density on a bond between two like atoms of a non-metal or metalloid to those atoms.", "The remaining notes are on the crystal's structure and ground state.", "r²SCAN+rVV10 puts Cu's and Ag's filled d levels too high, so such a compound's gap is typically 0.6 to 1.1 eV too narrow, and can close."], "structure": {"cell": {"a": 9.543, "b": 14.534, "c": 5.227}, "sites": [["Ag", "4c", 0.0769, 0.25, 0.0021], ["C", "8d", 0.046, 0.051, 0.2802], ["C", "8d", 0.1171, 0.5369, 0.355], ["O", "4c", 0.121, 0.25, 0.5352], ["O", "4c", 0.3062, 0.25, 0.2933], ["O", "4c", 0.3279, 0.25, 0.7083], ["O", "8d", 0.0917, 0.0924, 0.0891], ["N", "4c", 0.2513, 0.25, 0.5141], ["N", "8d", 0.0629, 0.5801, 0.5842], ["H", "8d", 0.107, 0.641, 0.6378], ["H", "8d", 0.1059, 0.5841, 0.1932], ["H", "8d", 0.229, 0.5231, 0.3792]], "relaxed_in": "r²SCAN+rVV10", "starting_structure": "a measured one from the Crystallography Open Database"}, "values": {"mean_charges_e": {"Ag": 0.75, "C": 0.95, "O": -0.84, "N": -0.59, "H": 0.23}, "charges_of_unlike_sites_e": {"C1": 1.55, "C2": 0.35, "O1": -0.54, "O2": -0.61, "O3": -0.55, "O4": -1.24, "N1": 0.87, "N2": -1.32, "H1": 0.49, "H2": 0.1, "H3": 0.11}, "mean_basin_volumes_Å3": {"Ag": 19.1, "C": 6.6, "O": 14.6, "N": 11.1, "H": 4.6}}, "ground_state": {"method": "r²SCAN+rVV10", "program": "our DFT code", "energy_above_hull_meV_per_atom": 371, "magnetic_order": "none"}, "run_times": {"this_property": ["Our DFT code, r²SCAN+rVV10 single point with Bader charges (76 atoms, 60 k-points): 36 s on 16 vCPUs (AMD EPYC)."]}}